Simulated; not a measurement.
{"material": "amorphous Ga₂Sn₂O₇ on 4H-SiC", "family": "amorphous insulators on GaN and silicon carbide", "design": {"channel": "4H-SiC", "host": "Sn", "guest": "Ga", "share": 0.5, "nitrogen": 0}, "what": "one cell of amorphous Ga₂Sn₂O₇", "formula": "Ga22Sn22O77", "method": "Quenched from the melt with the learned potential PET-MAD, which also gave the vibrations, and relaxed with its cell in r²SCAN (our DFT code). The gap with vibrations is from one snapshot, so its difference from the gap at rest is noisy. A gap is at Γ. It passes over one filled level for every 20 anions, and up to as many empty ones that are spread over fewer than ten atoms. The optical permittivity is from r²SCAN in VASP.", "check_against_measurements": {"summary": "Barriers for holes were compared with 18 photoemission values from three groups, mostly of simple oxides on GaN. A change of insulator within one group's values was 0.63 eV off, against 1.03 eV for predicting no change, but among the metal oxides alone it was hardly better than predicting no change. Barriers for electrons failed the same check (1.6 eV off, no better than no change), and oxynitrides, the interface's own dipole and the other properties are unchecked.", "properties": {"barrier for holes": {"bar": "missed, with an error in a change of 0.63 eV, where 0.5 was allowed and predicting no change gives 1.03", "least_change_taken_as_resolved": "0.65 eV"}}, "failed": {"barrier for electrons": "an error in a change of 1.63 eV, against a bar of 0.50 and 1.60 for predicting no change"}}, "known_limit": "Against 12 measured cases on GaN and SiC, ten of this method's conduction edges were within about 0.8 eV, as often high as low. MgO's was about 3 eV too low, and that of an oxide of Al and Ti 1.5 eV too high. So a change in the barrier for electrons between insulators was no better than predicting none.", "caveats": ["By our own rule, a cell is partly crystallised if its cations' strongest Bragg peak is over half a perfect crystal's. Glassy ones have 0.15 to 0.4 of it, and some lie between.", "The hybrid's gaps of these glasses can miss those of real films by about 2 eV either way. Silica's is 9.9 eV against a measured 8.9 (Afanas'ev and Stesmans, 2000), and MgO's barriers on GaN are 2.3 eV for holes and 0.1 for electrons, against a measured 1.2 and 2.8 (Supardan and colleagues, 2019)."], "quench_ps": 14.7, "partly_crystallised": false, "density_g_cm3": 6.149, "optical_permittivity_zz": 4.05, "gap_ev": {"r2scan": 1.663, "hse06": 2.721, "dielectric_dependent_pbe0": 3.423, "dielectric_dependent_pbe0_with_vibrations": 3.252}, "cations": {"Ga": {"anions_around": 4.727, "median_bond_angstrom": 1.901}, "Sn": {"anions_around": 5.773, "median_bond_angstrom": 2.063}}, "largest_force_left_ev_angstrom": 0.029, "structure_from_learned_potential": {"lattice_angstrom": [[11.357, 0.0, 0.0], [0.0, 11.357, 0.0], [0.0, 0.0, 11.357]], "sites_fractional": [["O", 0.296, 0.3785, 0.7082], ["O", 0.695, 0.1675, 0.1239], ["O", 0.5378, 0.7422, 0.0685], ["O", 0.0764, 0.3264, 0.879], ["O", 0.8046, 0.3395, 0.9305], ["O", 0.2612, 0.6758, 0.5227], ["O", 0.2337, 0.1351, 0.6222], ["Sn", 0.1403, 0.8113, 0.4755], ["O", 0.4472, 0.2735, 0.5463], ["O", 0.853, 0.9601, 0.2202], ["O", 0.6283, 0.1801, 0.3695], ["O", 0.244, 0.3096, 0.1975], ["O", 0.3804, 0.8083, 0.6927], ["O", 0.5666, 0.9945, 0.1991], ["Ga", 0.4273, 0.7064, 0.5624], ["O", 0.4521, 0.7543, 0.4018], ["Sn", 0.8088, 0.0495, 0.6448], ["Ga", 0.0053, 0.5412, 0.1309], ["O", 0.9401, 0.5871, 0.9877], ["Sn", 0.3854, 0.4381, 0.1812], ["O", 0.9363, 0.6101, 0.2556], ["Sn", 0.0461, 0.0068, 0.0878], ["Sn", 0.0263, 0.3859, 0.4431], ["Ga", 0.3936, 0.9213, 0.3526], ["Sn", 0.6838, 0.2873, 0.7791], ["O", 0.5541, 0.5277, 0.2287], ["Ga", 0.2523, 0.583, 0.9367], ["O", 0.8112, 0.7531, 0.406], ["O", 0.8705, 0.3098, 0.4826], ["Ga", 0.1388, 0.407, 0.7484], ["Ga", 0.7492, 0.3032, 0.3699], ["Ga", 0.6492, 0.4543, 0.1184], ["O", 0.0409, 0.7603, 0.8376], ["O", 0.2871, 0.4285, 0.0085], ["Sn", 0.0414, 0.9305, 0.7809], ["O", 0.4207, 0.1515, 0.0661], ["Ga", 0.0398, 0.6428, 0.7289], ["O", 0.1469, 0.6059, 0.0756], ["O", 0.3636, 0.4911, 0.3654], ["O", 0.8836, 0.8986, 0.6976], ["Sn", 0.2988, 0.9661, 0.653], ["O", 0.9493, 0.5055, 0.7468], ["Ga", 0.4256, 0.4795, 0.7368], ["O", 0.3853, 0.8488, 0.2013], ["O", 0.5233, 0.9689, 0.4458], ["Ga", 0.722, 0.0071, 0.1368], ["O", 0.0359, 0.7011, 0.574], ["O", 0.1184, 0.2291, 0.4276], ["O", 0.8581, 0.2794, 0.7124], ["Sn", 0.2159, 0.1693, 0.2988], ["Ga", 0.2393, 0.5934, 0.3818], ["O", 0.3686, 0.0886, 0.3068], ["Ga", 0.8869, 0.6686, 0.5158], ["Ga", 0.4673, 0.263, 0.9418], ["O", 0.8668, 0.1942, 0.2939], ["O", 0.2144, 0.9409, 0.079], ["O", 0.4368, 0.9338, 0.9332], ["O", 0.1302, 0.9079, 0.627], ["Sn", 0.4985, 0.6953, 0.237], ["O", 0.0707, 0.3403, 0.6165], ["O", 0.6442, 0.7909, 0.27], ["Ga", 0.4191, 0.7639, 0.8543], ["Sn", 0.8933, 0.7767, 0.2455], ["O", 0.0012, 0.8795, 0.3815], ["O", 0.6688, 0.9358, 0.9996], ["O", 0.0331, 0.8176, 0.1268], ["O", 0.6889, 0.5502, 0.9957], ["Sn", 0.655, 0.8439, 0.4343], ["Ga", 0.5033, 0.9021, 0.0779], ["O", 0.9328, 0.156, 0.0401], ["O", 0.7592, 0.3773, 0.2091], ["O", 0.4651, 0.3158, 0.2883], ["O", 0.3411, 0.1941, 0.8575], ["O", 0.664, 0.4139, 0.4577], ["Sn", 0.9306, 0.2165, 0.8672], ["O", 0.0037, 0.3754, 0.1244], ["O", 0.9166, 0.5129, 0.5049], ["Ga", 0.8481, 0.4227, 0.6242], ["O", 0.0756, 0.0698, 0.2537], ["Sn", 0.5464, 0.1264, 0.52], ["O", 0.2783, 0.9291, 0.4675], ["O", 0.0274, 0.1114, 0.758], ["Sn", 0.1498, 0.3197, 0.0429], ["O", 0.2929, 0.7406, 0.9651], ["O", 0.9665, 0.9394, 0.9453], ["O", 0.5124, 0.3529, 0.7963], ["Sn", 0.2212, 0.7626, 0.1324], ["O", 0.803, 0.661, 0.6479], ["Sn", 0.8211, 0.52, 0.8757], ["O", 0.7198, 0.4579, 0.732], ["O", 0.2212, 0.9698, 0.8206], ["Ga", 0.6784, 0.7208, 0.9893], ["O", 0.9547, 0.0908, 0.5393], ["Sn", 0.709, 0.7816, 0.7229], ["O", 0.7986, 0.1013, 0.8233], ["O", 0.7641, 0.987, 0.4736], ["O", 0.1619, 0.1448, 0.0276], ["O", 0.6601, 0.9539, 0.7212], ["O", 0.4649, 0.5416, 0.5894], ["O", 0.1666, 0.5592, 0.7941], ["O", 0.5968, 0.7634, 0.5786], ["O", 0.1871, 0.7358, 0.3123], ["Ga", 0.3552, 0.2253, 0.691], ["Ga", 0.6562, 0.0255, 0.8678], ["Sn", 0.9201, 0.0427, 0.371], ["Ga", 0.9364, 0.7614, 0.9734], ["O", 0.5836, 0.7498, 0.8456], ["Ga", 0.8456, 0.2559, 0.1385], ["O", 0.8001, 0.7143, 0.8691], ["O", 0.5945, 0.1729, 0.884], ["Sn", 0.4945, 0.418, 0.4523], ["O", 0.1266, 0.484, 0.3493], ["O", 0.5154, 0.3672, 0.0643], ["O", 0.4425, 0.0758, 0.6599], ["Sn", 0.3017, 0.0493, 0.9589], ["Ga", 0.0795, 0.1738, 0.6048], ["O", 0.6774, 0.177, 0.6258], ["O", 0.3968, 0.5923, 0.8442], ["Sn", 0.5273, 0.1687, 0.2126], ["O", 0.8098, 0.7688, 0.0861], ["O", 0.3456, 0.6159, 0.1809]]}, "structure_after_r2scan": {"lattice_angstrom": [[11.451, -0.206, 0.078], [-0.206, 11.43, -0.011], [0.078, -0.011, 11.1]], "sites_fractional": [["O", 0.2996, 0.378, 0.7111], ["O", 0.6954, 0.1678, 0.1195], ["O", 0.5346, 0.737, 0.0664], ["O", 0.0765, 0.3281, 0.8784], ["O", 0.8098, 0.3375, 0.9417], ["O", 0.256, 0.67, 0.5143], ["O", 0.2339, 0.1343, 0.6157], ["Sn", 0.1377, 0.8075, 0.4703], ["O", 0.45, 0.2713, 0.5472], ["O", 0.8562, 0.9642, 0.2133], ["O", 0.6289, 0.1789, 0.3693], ["O", 0.2433, 0.2997, 0.1981], ["O", 0.3754, 0.8064, 0.6916], ["O", 0.5657, 0.9948, 0.1995], ["Ga", 0.4201, 0.7022, 0.5629], ["O", 0.4482, 0.753, 0.4023], ["Sn", 0.8081, 0.0495, 0.6444], ["Ga", 0.0112, 0.5431, 0.1427], ["O", 0.941, 0.5888, 0.997], ["Sn", 0.3799, 0.4294, 0.186], ["O", 0.9365, 0.6178, 0.2627], ["Sn", 0.0448, 0.0108, 0.0853], ["Sn", 0.0289, 0.3879, 0.436], ["Ga", 0.3979, 0.9192, 0.3516], ["Sn", 0.6864, 0.2845, 0.7785], ["O", 0.5514, 0.5284, 0.2423], ["Ga", 0.254, 0.5838, 0.9399], ["O", 0.8062, 0.7542, 0.4062], ["O", 0.8722, 0.3127, 0.4823], ["Ga", 0.1454, 0.4096, 0.7477], ["Ga", 0.7501, 0.3027, 0.3718], ["Ga", 0.6446, 0.4551, 0.1283], ["O", 0.0416, 0.7634, 0.8377], ["O", 0.2805, 0.4309, 0.0143], ["Sn", 0.0383, 0.932, 0.7774], ["O", 0.4221, 0.1525, 0.067], ["Ga", 0.0445, 0.6436, 0.7297], ["O", 0.1492, 0.6122, 0.0774], ["O", 0.3484, 0.4655, 0.3772], ["O", 0.8791, 0.8981, 0.6955], ["Sn", 0.2965, 0.9643, 0.6512], ["O", 0.95, 0.5093, 0.7513], ["Ga", 0.4314, 0.478, 0.7398], ["O", 0.3847, 0.8459, 0.1982], ["O", 0.5243, 0.967, 0.4485], ["Ga", 0.7229, 0.0099, 0.1365], ["O", 0.0297, 0.7062, 0.5753], ["O", 0.12, 0.2328, 0.4271], ["O", 0.8605, 0.2798, 0.7141], ["Sn", 0.2221, 0.1633, 0.3062], ["Ga", 0.2457, 0.592, 0.3641], ["O", 0.3719, 0.0864, 0.3115], ["Ga", 0.8838, 0.6651, 0.5105], ["Ga", 0.4693, 0.2651, 0.9403], ["O", 0.8655, 0.1963, 0.2903], ["O", 0.2145, 0.9474, 0.0833], ["O", 0.4418, 0.9379, 0.9298], ["O", 0.1277, 0.9096, 0.6225], ["Sn", 0.4962, 0.6934, 0.2382], ["O", 0.0738, 0.345, 0.6143], ["O", 0.64, 0.7954, 0.2676], ["Ga", 0.4237, 0.7634, 0.8512], ["Sn", 0.8938, 0.7811, 0.2465], ["O", 0.0007, 0.8824, 0.3782], ["O", 0.6688, 0.9336, 0.9994], ["O", 0.0319, 0.8205, 0.1216], ["O", 0.6886, 0.5494, 0.002], ["Sn", 0.6542, 0.8455, 0.4355], ["Ga", 0.5063, 0.8981, 0.0757], ["O", 0.9368, 0.1595, 0.0414], ["O", 0.7558, 0.3783, 0.2116], ["O", 0.4689, 0.3117, 0.2864], ["O", 0.3428, 0.1957, 0.8569], ["O", 0.6637, 0.4103, 0.4612], ["Sn", 0.9307, 0.2156, 0.8669], ["O", 0.0022, 0.3777, 0.1286], ["O", 0.9286, 0.5147, 0.5055], ["Ga", 0.8556, 0.4248, 0.6269], ["O", 0.0767, 0.0732, 0.2541], ["Sn", 0.5453, 0.126, 0.5222], ["O", 0.2791, 0.9243, 0.465], ["O", 0.0278, 0.1123, 0.7571], ["Sn", 0.1444, 0.316, 0.0458], ["O", 0.2986, 0.7428, 0.9665], ["O", 0.963, 0.942, 0.9434], ["O", 0.5178, 0.3548, 0.7963], ["Sn", 0.2159, 0.7728, 0.1288], ["O", 0.7925, 0.653, 0.6409], ["Sn", 0.8238, 0.5178, 0.8843], ["O", 0.7262, 0.4534, 0.7372], ["O", 0.2199, 0.9705, 0.8209], ["Ga", 0.6786, 0.7179, 0.99], ["O", 0.9546, 0.0943, 0.5384], ["Sn", 0.7141, 0.7801, 0.7197], ["O", 0.7955, 0.1002, 0.8254], ["O", 0.7657, 0.9882, 0.4695], ["O", 0.1619, 0.1442, 0.0201], ["O", 0.6599, 0.9513, 0.7168], ["O", 0.4657, 0.543, 0.5885], ["O", 0.1693, 0.5626, 0.7934], ["O", 0.5944, 0.7624, 0.58], ["O", 0.1825, 0.7382, 0.3063], ["Ga", 0.3534, 0.2253, 0.6879], ["Ga", 0.6472, 0.0231, 0.8659], ["Sn", 0.9208, 0.047, 0.3674], ["Ga", 0.9357, 0.76, 0.9746], ["O", 0.5867, 0.7503, 0.8448], ["Ga", 0.8432, 0.263, 0.1319], ["O", 0.8017, 0.7097, 0.868], ["O", 0.5923, 0.1716, 0.883], ["Sn", 0.4961, 0.4182, 0.45], ["O", 0.1215, 0.4881, 0.3276], ["O", 0.5107, 0.3749, 0.0625], ["O", 0.4391, 0.074, 0.6629], ["Sn", 0.3056, 0.0503, 0.9588], ["Ga", 0.0826, 0.1784, 0.6021], ["O", 0.6792, 0.1754, 0.6249], ["O", 0.3989, 0.5922, 0.8462], ["Sn", 0.5303, 0.1666, 0.2121], ["O", 0.8076, 0.7685, 0.0882], ["O", 0.3401, 0.6053, 0.2023]]}, "run_times": ["r²SCAN and HSE06 on the channel's crystal in our DFT code (8 atoms): 8 s on 16 vCPUs (Intel Xeon).", "melt, quench and vibrations of the glass with PET-MAD, 6 runs (121 atoms): 1,995 to 3,324 s each on 4 vCPUs (AMD EPYC).", "r²SCAN relaxation of the glass in our DFT code, 6 runs (121 atoms): 168 to 764 s each on 16 vCPUs (AMD EPYC, Intel Xeon).", "levels of the glass in our DFT code, once with HSE06 and twice with dielectric-dependent PBE0, 6 runs (121 atoms): 390 to 684 s each on 16 vCPUs (AMD EPYC, Intel Xeon).", "melt and quench of the insulator on the channel with PET-MAD, 10 runs (290 atoms): 951 to 1,818 s each on 16 vCPUs (AMD EPYC, Intel Xeon).", "r²SCAN relaxation of the stack in our DFT code, 10 runs (386 atoms): 301 to 1,641 s each on 16 vCPUs (AMD EPYC, Intel Xeon)."]}